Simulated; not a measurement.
{"formula": "Zn3P2", "space_group": "P4_2/nmc", "property": "relaxed structure and ground state", "method": {"name": "SCAN", "program": "VASP 6.6.1", "in_general": "The crystal is relaxed with density functional theory in VASP, a plane-wave PAW code, using SCAN, a meta-GGA functional, with spin. DFT starts from a learned potential's guess (PET-MAD or PET-OMat) where that lies near the starting structure, and from the starting structure too where the guess goes far. A few collinear magnetic orders are tried wherever a moment survives, and the relaxation keeps the starting symmetry unless such an order lowers it. All this is at 0 K, for perfectly ordered crystals, without zero-point energy, spin–orbit coupling, a Hubbard U or long-range dispersion forces. VASP gives the energies, forces and stresses, and our own optimiser moves the atoms and the cell, with the stress corrected for the finite cutoff."}, "structure": {"origin_choice": 2, "cell": {"a": 8, "c": 11.282}, "sites": [["Zn", "8g", 0.25, 0.0334, 0.1362], ["Zn", "8g", 0.25, 0.5022, 0.3965], ["Zn", "8g", 0.25, 0.5336, 0.8585], ["P", "4c", 0.75, 0.25, 0.0015], ["P", "4d", 0.25, 0.25, 0.4961], ["P", "8f", 0.0028, 0.9972, 0.25]], "relaxed_in": "SCAN", "starting_structure": "a measured one from the Crystallography Open Database", "before_relaxation": {"space_group": "P4_2/nmc", "origin_choice": 2, "cell": {"a": 8.078, "c": 11.397}, "sites": [["Zn", "8g", 0.25, 0.0325, 0.1334], ["Zn", "8g", 0.25, 0.5033, 0.3962], ["Zn", "8g", 0.25, 0.5324, 0.8568], ["P", "4c", 0.75, 0.25, 0.0029], ["P", "4d", 0.25, 0.25, 0.4943], ["P", "8f", 0.0043, 0.9957, 0.25]]}}, "values": {"volume_Å3_per_atom": 18.05, "density_g_per_cm3": 4.75, "formation_energy_eV_per_atom": -0.225, "band_gap_eV": 0.62, "least_direct_gap_eV": 0.62, "magnetic_order": "none"}, "measured": ["Measured at an unlisted temperature: a = 8.078 Å and c = 11.397 Å (Zhurnal Strukturnoi Khimii 45, 889, 2004; COD 1539991). The relaxed volume is 2.9% smaller. In the measured cell, the relaxed fractional coordinates put every atom within 0.04 Å of its measured place."], "notes_on_the_results": {"notes": ["Relaxed Zn₃P₂: space group P4_2/nmc, 40 atoms in the primitive cell, 18.05 Å³ per atom, 4.75 g/cm³", "Neighbours: Zn1 has 4 P (1 at 2.34, 2 at 2.38 and 1 at 2.75 Å) and 3 Zn (1 at 2.95 and 2 at 3.03 Å) [ZnP₄ tetrahedron, uneven bonds, angles 102 to 117°]. Zn2 has 4 P (2 at 2.31 and 2 at 2.58 Å) and 5 Zn (1 at 2.95, 2 at 3.03 and 2 at 3.07 Å) [ZnP₄ tetrahedron, uneven bonds, angles 100 to 120°]. Zn3 has 4 P (1 at 2.34, 2 at 2.38 and 1 at 2.75 Å) [ZnP₄ tetrahedron, uneven bonds, angles 101 to 116°]. P1 has 6 Zn (2 at 2.31, 2 at 2.34 and 2 at 2.75 Å). P2 has 6 Zn (2 at 2.31, 2 at 2.34 and 2 at 2.75 Å). P3 has 6 Zn (4 at 2.38 and 2 at 2.58 Å).", "Formation energy: −0.225 eV per atom, from hcp Zn (space group P6_3/mmc) and black P (space group Cmce; measured enthalpies start from red P or else from white P, which lies higher).", "Magnetism: no moments survive from a start with parallel spins.", "Band gap (SCAN): 0.62 eV, direct, at Γ."]}, "run_times": {"this_calculation": ["The learned potential PET-MAD, first guess at the structure, which DFT may not use (40 atoms): 10 s on 4 vCPUs (AMD EPYC).", "VASP, SCAN single point, 3 runs (40 atoms): from 9.2 min (36 k-points) to 14 min (32 k-points) on 16 vCPUs, summing to 36 min.", "The learned potential PET-OMat, finite-difference Hessian to precondition DFT's relaxation (40 atoms): 13 s on 4 vCPUs (Intel Xeon).", "VASP, SCAN relaxation (40 atoms, 18 k-points, 10 steps): 67 min on 16 vCPUs (AMD EPYC).", "VASP, SCAN single point with band energies (40 atoms, 36 k-points, bands at 46 k-points): 34 min on 16 vCPUs (Intel Xeon).", "Together these used 36 vCPU-hours."]}}